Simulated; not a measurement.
{"formula": "CaNiAl3", "space_group": "P2_1/m", "property": "orbital make-up of the electronic states", "method": {"name": "r²SCAN, with Löwdin's projections of the states", "program": "our DFT code", "known_error": "In our tests on 61 crystals, our DFT code and VASP agreed within 0.05 eV on a centre and 1 point on a share nine times in ten, but another choice of orbitals often changes a share by 10 to 60% of itself, and typically moves a centre by 0.1 eV, or by 0.3 for an early metal's d and 0.7 for a metal's p."}, "notes": ["Our DFT code projects the states on free atoms' orbitals, made orthogonal by Löwdin's method, and our own script averages over energy, so counts and shares are approximate.", "A shell's centre is the mean energy of the middle 80% of its filled states, over all its element's atoms, and its marks are the means around their 10% and 90% points. Its count includes its share of the bonds, so a formally empty shell has one too.", "Energies are from the Fermi level, and states are counted down to −12 eV, or −17 for Al 3p. A shell may have gaps between its marks, so its centre is a mean and needn't be a level. Weight in a distant band can pull a mark far out, and the centre too.", "Densities of states are of both spins, and are converged to about 5%, except beside narrow peaks and in dips. Those at the Fermi level are averaged over about 0.1 eV, so beside a steep edge they take in its tail.", "The rest of the states lies in shells that aren't named, such as most elements' outer s, or in no orbital, as between the atoms. Most metals' empty p shells aren't projected on, so their neighbours' counts and shares take in part of that weight.", "The empty d shell of Ca is projected on for the shares, and not for the counts.", "The d shell of Ca is wide enough to take in part of the neighbours' states, so its weight at the Fermi level can be too high."], "structure": {"cell": {"a": 6.721, "b": 4.026, "c": 6.918, "beta": 106.73}, "sites": [["Ca", "2e", 0.1916, 0.25, 0.1734], ["Ni", "2e", 0.4603, 0.25, 0.7361], ["Al", "2e", 0.0955, 0.25, 0.6406], ["Al", "2e", 0.6416, 0.25, 0.0967], ["Al", "2e", 0.6456, 0.25, 0.4786]], "relaxed_in": "r²SCAN", "starting_structure": "a calculated one from the Alexandria database"}, "values": {"filled_shells": {"Ni 3d": {"electrons_per_atom": 9.0, "centre_eV": -2.32, "lower_mark_eV": -3.5, "upper_mark_eV": -1.2}, "Al 3p": {"electrons_per_atom": 2.4, "centre_eV": -3.14, "lower_mark_eV": -7.1, "upper_mark_eV": -0.6}}, "states_at_the_fermi_level_per_eV_per_atom": 0.42, "mean_states_per_eV_per_atom_in_ranges_from_the_fermi_level": {"−1.5 to 0 eV": 0.53, "−0.3 to 0 eV": 0.4, "0 to 0.3 eV": 0.44, "0 to 1.5 eV": 0.33}, "shares_at_the_fermi_level_percent": {"Al 3p": 46, "Ca 3d": 21, "Ni 3d": 18, "the rest": 15}, "states_at_the_fermi_level_per_eV_per_atom_of_its_element": {"Ca 3d": 0.44, "Ni 3d": 0.38, "Al 3p": 0.33}}, "ground_state": {"method": "r²SCAN", "program": "our DFT code", "energy_above_hull_meV_per_atom": 38, "magnetic_order": "none"}, "notes_on_the_results": {"notes": ["Within 1.5 eV of the Fermi level the density of states, per eV and atom and averaged over about 0.1 eV, is highest (0.73) at −1.35 eV. Within 1.5 eV of the Fermi level it is lowest (0.25) at +1.45 eV.", "The remaining notes are on the crystal's structure and ground state.", "Another structure of this formula, one from Alexandria in space group Pnma, lies 22 meV per atom below the crystal."]}, "run_times": {"this_property": ["Our DFT code, r²SCAN single point with density of states, 2 runs (10 atoms, 324 k-points, 1,600-point k-mesh for the density of states): 32 to 43 s each on 16 vCPUs (Intel Xeon).", "Of these, the runs added for the analysis of the shells (methods run: r²SCAN) used 11 vCPU-minutes.", "Of these, the runs added for the analysis of the Fermi level (methods run: r²SCAN) used 8.5 vCPU-minutes.", "A calculation may also rest on runs that weren't added for it."]}}